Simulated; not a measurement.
{"formula": "Zr6Pt7Ga16", "space_group": "Fm-3m", "property": "core-level shift in X-ray photoemission", "of": {"line": "Zr 3d", "reference": "zirconium, in space group 194"}, "method": {"name": "r²SCAN without spin–orbit coupling, with a core electron lifted to the Fermi level on one atom in a supercell of 29 atoms, and the valence electrons relaxed (ΔSCF). Our own script subtracts the reference crystal's result", "program": "VASP 6.6.1", "known_error": "In our tests on 43 lines of metals it missed the measured shifts by 0.3 eV on average, and Pd's and Pt's in intermetallics were about 0.6 too high."}, "notes": ["A positive shift is a higher binding energy than the reference's. The initial-state part is from the level's depth in the ground state, and the screening part is positive where the hole is screened less well than in the reference. Satellites, vibrations and surfaces are left out.", "The level's depth is from the crystal's own cell, and the screening part from two runs of the supercell with the same settings, with the hole and without. There the hole's atom is a species of its own, and the others may have softer PAW files.", "The reference was calculated at its measured structure."], "structure": {"cell": {"a": 12.437}, "sites": [["Zr", "24e", 0.3013, 0, 0], ["Pt", "4a", 0, 0, 0], ["Pt", "24d", 0, 0.25, 0.25], ["Ga", "32f", 0.1227, 0.1227, 0.1227], ["Ga", "32f", 0.3459, 0.3459, 0.3459]], "relaxed_in": "r²SCAN", "starting_structure": "a calculated one from the Materials Project"}, "values": {"binding_energy_from_the_fermi_level_eV": 179.49, "binding_energy_shift_eV": 0.69, "initial_state_part_eV": 0.75, "screening_part_eV": -0.06, "counted_from": "the Fermi level", "reference_counted_from": "the Fermi level"}, "ground_state": {"method": "r²SCAN", "program": "our DFT code", "energy_above_hull_meV_per_atom": 62, "magnetic_order": "none"}, "run_times": {"this_property": ["VASP, r²SCAN ground state with its core levels, 2 runs: 45 s (2 atoms, 5,733 k-points) and 6.0 min (29 atoms, 6×6×6 k-mesh) on 16 vCPUs (AMD EPYC).", "VASP, r²SCAN ΔSCF core-level binding energy from a ground state and a core-hole run, 2 runs: 4.6 min (29 atoms, 4×4×4 k-mesh) and 9.2 min (36 atoms, 48 k-points) on 16 vCPUs.", "Together these used 5.5 vCPU-hours.", "Its runs, timed or not, include those on its reference."]}}